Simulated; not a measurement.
{"formula": "Rb2CuTaS4", "space_group": "Fddd", "property": "band gap under pressure", "method": {"name": "r²SCAN+rVV10, from cells of slightly less and more volume with the shape and atoms relaxed, at 0 K", "program": "dft", "known_error": "In our tests of r²SCAN on nine mostly stiff crystals without moments, the gap's dE/d ln V was on average 1.0 eV from the measured one and its dE/dP 7 meV per GPa, though a soft crystal's error per GPa can be many times that."}, "notes": ["The slopes leave out spin–orbit coupling, which can change them.", "The remaining notes are on the crystal's structure and ground state.", "r²SCAN+rVV10 puts Cu's and Ag's filled d levels too high, so such a compound's gap is typically 0.6 to 1.1 eV too narrow, and can close."], "caution": "Some of these results are doubtful; see the notes after them.", "values": {"gap_slope_with_pressure_meV_per_GPa": 4.6, "gap_slope_with_log_volume_eV": -0.1, "least_direct_gap_slope_with_log_volume_eV": -0.3, "hydrostatic_bulk_modulus_GPa": 21.0}, "structure": {"origin_choice": 2, "cell": {"a": 5.555, "b": 13.391, "c": 23.633}, "sites": [["Rb", "16g", 0.125, 0.125, 0.4467], ["Cu", "8a", 0.125, 0.125, 0.125], ["Ta", "8b", 0.125, 0.125, 0.625], ["S", "32h", 0.1182, 0.2771, 0.9296]], "relaxed_in": "r²SCAN+rVV10", "starting_structure": "a measured one from the Crystallography Open Database"}, "ground_state": {"method": "r²SCAN+rVV10", "program": "dft", "energy_above_hull_meV_per_atom": 0, "band_gap_eV": 2.59, "band_gap_with_spin_orbit_eV": 2.57, "magnetic_order": "none"}, "notes_on_the_results": {"notes": ["With 2% less and more volume (steps of 0.02 in ln V), and the shape and atoms relaxed, the pressure changes by +0.45 and −0.39 GPa, which is a bulk modulus of 21.0 GPa. Each 1% of volume changes a by 0.10%, b by 0.46% and c by 0.44%.", "The r²SCAN+rVV10 gap changes by +1 meV when squeezed and by −3 meV when stretched, so dE/d ln V is −0.10 eV and dE/dP is 4.6 meV per GPa. The two sides differ, so that slope is rough.", "The least direct gap changes by +6 meV when squeezed and by −5 meV when stretched, so its dE/d ln V is −0.30 eV and its dE/dP is 14.1 meV per GPa.", "A slope of under 1 eV in the volume is within the method's error, so even its sign is unsure."]}, "run_times": {"this_property": ["r²SCAN+rVV10 relaxation in a fixed cell, 6 runs (16 atoms, 120 k-points): from 11 s (1 step) to 24 s (3 steps) on 16 vCPUs (AMD EPYC), summing to 1.8 min.", "r²SCAN+rVV10 single point with band energies, 3 runs (16 atoms, 20 k-points, bands at 25 k-points): 8 to 10 s each on 16 vCPUs, summing to 27 s.", "Together these used 37 vCPU-minutes."]}}